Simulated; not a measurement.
{"series": "dissociative adsorption, as the site changes (reaction: SiH₄(g) → SiH₃* + H*; crystal: AlN; face: (10-10); cover of the other sites: none)", "what_changes": "the site", "about": "These values are gathered from the members' own records, and the series may have further members that aren't given here. A pair of members is compared in the methods that have both. The methods disagree on it if two put it in opposite orders, each by more than any stated margin, and it's otherwise too close to tell if one is within that margin. Signs are counted likewise. A percentage is null where the mean size is within the margin. Agreement between methods doesn't show that they're right.", "quantities": [{"quantity": "the barrier from the lowest earlier minimum on the surface to the saddle, in eV", "methods_and_checks": ["Plane-wave PAW DFT on slabs in the DFT code, with no zero-point terms. A learned potential proposed the structures, r²SCAN+rVV10 converged them, and any other method is a single point on those. This sort of step missed our check against measurements. Against 3 measured activation energies of hydrides' and HCl's sticking on Si(001) and Ge(001), with zero-point terms added and the lowest of our mechanisms for each, r²SCAN+rVV10 was off by 0.33 eV on average (98% of their mean size), and too low in each. On the same structures the error was 0.26 eV (77%) in HSE06-D3(BJ), 0.21 eV (62%) in rev-vdW-DF2, 0.19 eV (57%) in RPBE. An apparent activation energy of sticking is only a rough measure of the saddle's energy from the gas. RPBE has no dispersion term, so can put a state that dispersion binds, as it does a large adsorbed molecule, far too high. The methods' agreement is therefore also counted without it."], "members": [{"member": "at two bonded surface atoms (bare Al and bare N)", "r²SCAN+rVV10": 0.03, "HSE06-D3(BJ)": -0.01, "rev-vdW-DF2": 0.06, "RPBE": 0.1, "ωB97M-V": 0.05}, {"member": "at two top atoms that face each other across a trough (bare Al and bare N)", "r²SCAN+rVV10": 0.57, "HSE06-D3(BJ)": 0.56, "rev-vdW-DF2": 0.51, "RPBE": 0.54, "ωB97M-V": 0.83}], "agreement": {"margin": 0.03, "all methods but RPBE": {"on_each_member's_sign": {"agree": 1, "disagree": 0, "too_close_to_tell": 1}, "on_each_pair's_order": {"agree": 1, "disagree": 0}}, "all methods": {"on_each_member's_sign": {"agree": 1, "disagree": 0, "too_close_to_tell": 1}, "on_each_pair's_order": {"agree": 1, "disagree": 0}}, "HSE06-D3(BJ) against r²SCAN+rVV10": {"on_each_member's_sign": {"agree": 1, "disagree": 0, "too_close_to_tell": 1}, "on_each_pair's_order": {"agree": 1, "disagree": 0}, "mean_difference": -0.025, "mean_absolute_difference_as_percent_of_the_mean_size": 8.3, "mean_absolute_difference_in_changes_between_members_as_percent_of_their_mean_size": 5.6}, "rev-vdW-DF2 against r²SCAN+rVV10": {"on_each_member's_sign": {"agree": 1, "disagree": 0, "too_close_to_tell": 1}, "on_each_pair's_order": {"agree": 1, "disagree": 0}, "mean_difference": -0.015, "mean_absolute_difference_as_percent_of_the_mean_size": 15.0, "mean_absolute_difference_in_changes_between_members_as_percent_of_their_mean_size": 16.7}, "ωB97M-V against r²SCAN+rVV10": {"on_each_member's_sign": {"agree": 1, "disagree": 0, "too_close_to_tell": 1}, "on_each_pair's_order": {"agree": 1, "disagree": 0}, "mean_difference": 0.14, "mean_absolute_difference_as_percent_of_the_mean_size": 46.7, "mean_absolute_difference_in_changes_between_members_as_percent_of_their_mean_size": 44.4}, "RPBE against r²SCAN+rVV10": {"on_each_member's_sign": {"agree": 1, "disagree": 0, "too_close_to_tell": 1}, "on_each_pair's_order": {"agree": 1, "disagree": 0}, "mean_difference": 0.02, "mean_absolute_difference_as_percent_of_the_mean_size": 16.7, "mean_absolute_difference_in_changes_between_members_as_percent_of_their_mean_size": 18.5}}}, {"quantity": "the largest rise on the whole way from the reactants to the products, any desorption included, in eV", "methods_and_checks": ["Plane-wave PAW DFT on slabs in the DFT code, with no zero-point terms. A learned potential proposed the structures, r²SCAN+rVV10 converged them, and any other method is a single point on those. This sort of step missed our check against measurements. Against 3 measured activation energies of hydrides' and HCl's sticking on Si(001) and Ge(001), with zero-point terms added and the lowest of our mechanisms for each, r²SCAN+rVV10 was off by 0.33 eV on average (98% of their mean size), and too low in each. On the same structures the error was 0.26 eV (77%) in HSE06-D3(BJ), 0.21 eV (62%) in rev-vdW-DF2, 0.19 eV (57%) in RPBE. An apparent activation energy of sticking is only a rough measure of the saddle's energy from the gas. RPBE has no dispersion term, so can put a state that dispersion binds, as it does a large adsorbed molecule, far too high. The methods' agreement is therefore also counted without it."], "members": [{"member": "at two bonded surface atoms (bare Al and bare N)", "r²SCAN+rVV10": 0.03, "HSE06-D3(BJ)": -0.01, "rev-vdW-DF2": 0.06, "RPBE": 0.1, "ωB97M-V": 0.05}, {"member": "at two top atoms that face each other across a trough (bare Al and bare N)", "r²SCAN+rVV10": 0.57, "HSE06-D3(BJ)": 0.56, "rev-vdW-DF2": 0.51, "RPBE": 0.54, "ωB97M-V": 0.83}], "agreement": {"margin": 0.03, "all methods but RPBE": {"on_each_member's_sign": {"agree": 1, "disagree": 0, "too_close_to_tell": 1}, "on_each_pair's_order": {"agree": 1, "disagree": 0}}, "all methods": {"on_each_member's_sign": {"agree": 1, "disagree": 0, "too_close_to_tell": 1}, "on_each_pair's_order": {"agree": 1, "disagree": 0}}, "HSE06-D3(BJ) against r²SCAN+rVV10": {"on_each_member's_sign": {"agree": 1, "disagree": 0, "too_close_to_tell": 1}, "on_each_pair's_order": {"agree": 1, "disagree": 0}, "mean_difference": -0.025, "mean_absolute_difference_as_percent_of_the_mean_size": 8.3, "mean_absolute_difference_in_changes_between_members_as_percent_of_their_mean_size": 5.6}, "rev-vdW-DF2 against r²SCAN+rVV10": {"on_each_member's_sign": {"agree": 1, "disagree": 0, "too_close_to_tell": 1}, "on_each_pair's_order": {"agree": 1, "disagree": 0}, "mean_difference": -0.015, "mean_absolute_difference_as_percent_of_the_mean_size": 15.0, "mean_absolute_difference_in_changes_between_members_as_percent_of_their_mean_size": 16.7}, "ωB97M-V against r²SCAN+rVV10": {"on_each_member's_sign": {"agree": 1, "disagree": 0, "too_close_to_tell": 1}, "on_each_pair's_order": {"agree": 1, "disagree": 0}, "mean_difference": 0.14, "mean_absolute_difference_as_percent_of_the_mean_size": 46.7, "mean_absolute_difference_in_changes_between_members_as_percent_of_their_mean_size": 44.4}, "RPBE against r²SCAN+rVV10": {"on_each_member's_sign": {"agree": 1, "disagree": 0, "too_close_to_tell": 1}, "on_each_pair's_order": {"agree": 1, "disagree": 0}, "mean_difference": 0.02, "mean_absolute_difference_as_percent_of_the_mean_size": 16.7, "mean_absolute_difference_in_changes_between_members_as_percent_of_their_mean_size": 18.5}}}, {"quantity": "the saddle's energy from the gas, in eV", "methods_and_checks": ["Plane-wave PAW DFT on slabs in the DFT code, with no zero-point terms. A learned potential proposed the structures, r²SCAN+rVV10 converged them, and any other method is a single point on those. This sort of step missed our check against measurements. Against 3 measured activation energies of hydrides' and HCl's sticking on Si(001) and Ge(001), with zero-point terms added and the lowest of our mechanisms for each, r²SCAN+rVV10 was off by 0.33 eV on average (98% of their mean size), and too low in each. On the same structures the error was 0.26 eV (77%) in HSE06-D3(BJ), 0.21 eV (62%) in rev-vdW-DF2, 0.19 eV (57%) in RPBE. An apparent activation energy of sticking is only a rough measure of the saddle's energy from the gas. RPBE has no dispersion term, so can put a state that dispersion binds, as it does a large adsorbed molecule, far too high. The methods' agreement is therefore also counted without it."], "members": [{"member": "at two bonded surface atoms (bare Al and bare N)", "r²SCAN+rVV10": -0.51, "HSE06-D3(BJ)": -0.68, "rev-vdW-DF2": -0.41, "RPBE": 0.03, "ωB97M-V": -0.5}, {"member": "at two top atoms that face each other across a trough (bare Al and bare N)", "r²SCAN+rVV10": 0.02, "HSE06-D3(BJ)": -0.1, "rev-vdW-DF2": 0.04, "RPBE": 0.51, "ωB97M-V": 0.26}], "agreement": {"margin": 0.03, "all methods but RPBE": {"on_each_member's_sign": {"agree": 1, "disagree": 1}, "on_each_pair's_order": {"agree": 1, "disagree": 0}}, "all methods": {"on_each_member's_sign": {"agree": 0, "disagree": 1, "too_close_to_tell": 1}, "on_each_pair's_order": {"agree": 1, "disagree": 0}}, "HSE06-D3(BJ) against r²SCAN+rVV10": {"on_each_member's_sign": {"agree": 1, "disagree": 0, "too_close_to_tell": 1}, "on_each_pair's_order": {"agree": 1, "disagree": 0}, "mean_difference": -0.145, "mean_absolute_difference_as_percent_of_the_mean_size": 54.7, "mean_absolute_difference_in_changes_between_members_as_percent_of_their_mean_size": 9.4}, "rev-vdW-DF2 against r²SCAN+rVV10": {"on_each_member's_sign": {"agree": 1, "disagree": 0, "too_close_to_tell": 1}, "on_each_pair's_order": {"agree": 1, "disagree": 0}, "mean_difference": 0.06, "mean_absolute_difference_as_percent_of_the_mean_size": 22.6, "mean_absolute_difference_in_changes_between_members_as_percent_of_their_mean_size": 15.1}, "ωB97M-V against r²SCAN+rVV10": {"on_each_member's_sign": {"agree": 1, "disagree": 0, "too_close_to_tell": 1}, "on_each_pair's_order": {"agree": 1, "disagree": 0}, "mean_difference": 0.125, "mean_absolute_difference_as_percent_of_the_mean_size": 47.2, "mean_absolute_difference_in_changes_between_members_as_percent_of_their_mean_size": 43.4}, "RPBE against r²SCAN+rVV10": {"on_each_member's_sign": {"agree": 0, "disagree": 0, "too_close_to_tell": 2}, "on_each_pair's_order": {"agree": 1, "disagree": 0}, "mean_difference": 0.515, "mean_absolute_difference_as_percent_of_the_mean_size": 194.3, "mean_absolute_difference_in_changes_between_members_as_percent_of_their_mean_size": 9.4}}}, {"quantity": "the adsorption energy, in eV", "methods_and_checks": ["Plane-wave PAW DFT on slabs in the DFT code, with no zero-point terms. A learned potential proposed the structures, r²SCAN+rVV10 converged them, and any other method is a single point on those. This sort of step missed our check against measurements. Against 3 measured activation energies of hydrides' and HCl's sticking on Si(001) and Ge(001), with zero-point terms added and the lowest of our mechanisms for each, r²SCAN+rVV10 was off by 0.33 eV on average (98% of their mean size), and too low in each. On the same structures the error was 0.26 eV (77%) in HSE06-D3(BJ), 0.21 eV (62%) in rev-vdW-DF2, 0.19 eV (57%) in RPBE. An apparent activation energy of sticking is only a rough measure of the saddle's energy from the gas. RPBE has no dispersion term, so can put a state that dispersion binds, as it does a large adsorbed molecule, far too high. The methods' agreement is therefore also counted without it."], "members": [{"member": "at two bonded surface atoms (bare Al and bare N)", "r²SCAN+rVV10": -0.54, "HSE06-D3(BJ)": -0.67, "rev-vdW-DF2": -0.47, "RPBE": -0.07, "ωB97M-V": -0.55}, {"member": "at two top atoms that face each other across a trough (bare Al and bare N)", "r²SCAN+rVV10": -0.55, "HSE06-D3(BJ)": -0.66, "rev-vdW-DF2": -0.48, "RPBE": -0.03, "ωB97M-V": -0.57}], "agreement": {"margin": 0.03, "all methods but RPBE": {"on_each_member's_sign": {"agree": 2, "disagree": 0}, "on_each_pair's_order": {"agree": 0, "disagree": 0, "too_close_to_tell": 1}}, "all methods": {"on_each_member's_sign": {"agree": 1, "disagree": 0, "too_close_to_tell": 1}, "on_each_pair's_order": {"agree": 0, "disagree": 0, "too_close_to_tell": 1}}, "HSE06-D3(BJ) against r²SCAN+rVV10": {"on_each_member's_sign": {"agree": 2, "disagree": 0}, "on_each_pair's_order": {"agree": 0, "disagree": 0, "too_close_to_tell": 1}, "mean_difference": -0.12, "mean_absolute_difference_as_percent_of_the_mean_size": 22.0, "mean_absolute_difference_in_changes_between_members_as_percent_of_their_mean_size": null}, "rev-vdW-DF2 against r²SCAN+rVV10": {"on_each_member's_sign": {"agree": 2, "disagree": 0}, "on_each_pair's_order": {"agree": 0, "disagree": 0, "too_close_to_tell": 1}, "mean_difference": 0.07, "mean_absolute_difference_as_percent_of_the_mean_size": 12.8, "mean_absolute_difference_in_changes_between_members_as_percent_of_their_mean_size": null}, "ωB97M-V against r²SCAN+rVV10": {"on_each_member's_sign": {"agree": 2, "disagree": 0}, "on_each_pair's_order": {"agree": 0, "disagree": 0, "too_close_to_tell": 1}, "mean_difference": -0.015, "mean_absolute_difference_as_percent_of_the_mean_size": 2.8, "mean_absolute_difference_in_changes_between_members_as_percent_of_their_mean_size": null}, "RPBE against r²SCAN+rVV10": {"on_each_member's_sign": {"agree": 1, "disagree": 0, "too_close_to_tell": 1}, "on_each_pair's_order": {"agree": 0, "disagree": 0, "too_close_to_tell": 1}, "mean_difference": 0.495, "mean_absolute_difference_as_percent_of_the_mean_size": 90.8, "mean_absolute_difference_in_changes_between_members_as_percent_of_their_mean_size": null}}}, {"quantity": "the reaction energy, in eV", "methods_and_checks": ["Plane-wave PAW DFT on slabs in the DFT code, with no zero-point terms. A learned potential proposed the structures, r²SCAN+rVV10 converged them, and any other method is a single point on those. This sort of step missed our check against measurements. Against 3 measured activation energies of hydrides' and HCl's sticking on Si(001) and Ge(001), with zero-point terms added and the lowest of our mechanisms for each, r²SCAN+rVV10 was off by 0.33 eV on average (98% of their mean size), and too low in each. On the same structures the error was 0.26 eV (77%) in HSE06-D3(BJ), 0.21 eV (62%) in rev-vdW-DF2, 0.19 eV (57%) in RPBE. An apparent activation energy of sticking is only a rough measure of the saddle's energy from the gas. RPBE has no dispersion term, so can put a state that dispersion binds, as it does a large adsorbed molecule, far too high. The methods' agreement is therefore also counted without it."], "members": [{"member": "at two bonded surface atoms (bare Al and bare N)", "r²SCAN+rVV10": -2.58, "HSE06-D3(BJ)": -2.77, "rev-vdW-DF2": -2.38, "RPBE": -1.75, "ωB97M-V": -2.61}, {"member": "at two top atoms that face each other across a trough (bare Al and bare N)", "r²SCAN+rVV10": -1.58, "HSE06-D3(BJ)": -1.82, "rev-vdW-DF2": -1.46, "RPBE": -1.03, "ωB97M-V": -1.54}], "agreement": {"margin": 0.03, "all methods but RPBE": {"on_each_member's_sign": {"agree": 2, "disagree": 0}, "on_each_pair's_order": {"agree": 1, "disagree": 0}}, "all methods": {"on_each_member's_sign": {"agree": 2, "disagree": 0}, "on_each_pair's_order": {"agree": 1, "disagree": 0}}, "HSE06-D3(BJ) against r²SCAN+rVV10": {"on_each_member's_sign": {"agree": 2, "disagree": 0}, "on_each_pair's_order": {"agree": 1, "disagree": 0}, "mean_difference": -0.215, "mean_absolute_difference_as_percent_of_the_mean_size": 10.3, "mean_absolute_difference_in_changes_between_members_as_percent_of_their_mean_size": 5.0}, "rev-vdW-DF2 against r²SCAN+rVV10": {"on_each_member's_sign": {"agree": 2, "disagree": 0}, "on_each_pair's_order": {"agree": 1, "disagree": 0}, "mean_difference": 0.16, "mean_absolute_difference_as_percent_of_the_mean_size": 7.7, "mean_absolute_difference_in_changes_between_members_as_percent_of_their_mean_size": 8.0}, "ωB97M-V against r²SCAN+rVV10": {"on_each_member's_sign": {"agree": 2, "disagree": 0}, "on_each_pair's_order": {"agree": 1, "disagree": 0}, "mean_difference": 0.005, "mean_absolute_difference_as_percent_of_the_mean_size": 1.7, "mean_absolute_difference_in_changes_between_members_as_percent_of_their_mean_size": 7.0}, "RPBE against r²SCAN+rVV10": {"on_each_member's_sign": {"agree": 2, "disagree": 0}, "on_each_pair's_order": {"agree": 1, "disagree": 0}, "mean_difference": 0.69, "mean_absolute_difference_as_percent_of_the_mean_size": 33.2, "mean_absolute_difference_in_changes_between_members_as_percent_of_their_mean_size": 28.0}}}]}